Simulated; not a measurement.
{"material": "amorphous SiO₂/largely crystalline HfO₂ with an oxide layer of 50% Na and 50% Ti", "family": "dipole layers between amorphous silica and largely crystalline hafnia", "design": {"dopant": "Ti", "codopant": "Na", "share": 50}, "added_cations_1e14_per_cm2": {"Na": 3.63, "Ti": 3.63}, "method": "Learned potentials made this structure. NEP89 quenched the two films, and PET-MAD relaxed them, and then, with every mass set to 25 u, melted the middle of the stack at 5000 K, held it at 3200 K for 4.5 ps, cooled it to 1400 K in 9 ps and then to 100 K, and relaxed it. r²SCAN at 500 eV (PAW, Γ point, dipole correction) then relaxed it for up to 12 steps, towards 0.12 eV/Å. Atoms tagged 0 stayed where the potentials put them, and those tagged 2 moved as one body. The undoped stacks' and crystalline oxides' values were calculated beforehand in the DFT code, with the same PAW files. A threshold shift is the vacuum step of a blank, which is the same stack with a layer of HfO₂, less this stack's.", "check_against_measurements": "This method missed its check: for six elements, differences between mean shifts were 0.32 V off, where 0.25 was allowed and predicting no change gives 0.44. That supports a large change's direction, and not its size. The other quantities are unchecked. No measured shift was compared for Na. Measured with Ti alone, in other stacks: about +0.25 V for 1 nm of its oxide (Maeng et al., Applied Physics Letters 96, 082905, 2010).", "limits": "There is no silicon channel, gate metal or fixed charge, and the layer was put at the interface by hand. The potentials have no explicit long-range electrostatics. PET-MAD's energies favour large dipoles more than r²SCAN's do, so it probably exaggerates differences between layers. The slab's free faces can set its gap. The melt's height is fixed by an assumed volume for each oxide, which the added thickness mostly repeats.", "note": "This is one small glass. Its step scatters from glass to glass by 0.6 to 1.2 V, depending on the layer, so only the mean of many is a prediction. A state's shares are as the DFT code divides it among the atoms, and another division would give other shares.", "zero_of_the_shifts": "The blank only adds HfO₂ to HfO₂, which should shift nothing, yet its vacuum step lies 0.26 ± 0.05 V from that of the stack with no layer, for an unknown cause. So the zero of these shifts is unsure by about that much, and those from the blank were mostly more negative than the measured ones.", "threshold_shift_of_all_cells_V": {"mean": -0.97, "standard_error": 0.075, "cells": 127, "mean_from_the_stack_with_no_layer": -0.704}, "r2SCAN": {"vacuum_step_hafnia_less_silica_eV": -0.893, "slab_gap_eV": 3.464, "highest_filled_state_shares": {"O": 0.93, "Si": 0.05, "Hf": 0.0, "Na": 0.02, "Ti": 0.0}, "lowest_empty_state_shares": {"O": 0.2, "Si": 0.01, "Hf": 0.02, "Na": 0.0, "Ti": 0.77}, "threshold_shift_V": -0.073, "largest_force_left_eV_per_angstrom": 0.101, "dopants": {"Na": {"effective_coordination_number": 4.39, "oxygen_bond_angstrom": 2.39, "share_of_its_oxygens_on_Si": 0.53, "share_of_its_oxygens_on_Hf": 0.53}, "Ti": {"effective_coordination_number": 4.43, "oxygen_bond_angstrom": 1.866, "share_of_its_oxygens_on_Si": 0.35, "share_of_its_oxygens_on_Hf": 0.65}}, "Si_O_Si_bridges": 43, "oxygens_on_one_Si": 10, "O_O_bonds": 0}, "HSE06_on_that_structure": {"vacuum_step_hafnia_less_silica_eV": -0.981, "slab_gap_eV": 4.788}, "structure_from_the_learned_potentials": {"cell_angstrom": [10.5, 10.5, 29.0], "elements": "O Si Si Si O O O Si O O O O O O O Si O O Si Si O O Si O O Si O O Si O Si O Si O Si O O O Si O O O O O Si Si O O O Si O O O O Si O O Si O O O O O Si O Si O Si Si Si O O O O Hf O O O Hf Hf O Hf O Hf Hf O O Hf O O O O Hf O O O O Hf Hf O O O Hf O O Hf O O O O Hf O Hf Hf O O Hf Hf Hf O O O O O O O O O Hf O O Hf Hf Hf Hf O O O O Hf O O O O O O Na Ti Na O Ti Na O Ti O Ti Na O O O O O", "tags": "000101011001010100111011011100010111100000010000100101010111101011000101121212111112222212121112122222221121222112121211212212111121221211222111111111111111111111", "positions_angstrom": [[7.743, 0.365, 5.832], [9.655, 6.299, 8.451], [7.18, 1.645, 6.707], [8.083, 6.332, 11.05], [1.966, 5.513, 6.034], [2.343, 3.459, 9.889], [10.245, 7.582, 7.666], [2.464, 9.862, 10.621], [2.475, 0.982, 10.84], [6.762, 8.245, 5.638], [7.498, 1.3, 8.285], [9.049, 9.318, 12.239], [8.402, 5.485, 7.8], [4.626, 0.268, 14.005], [0.429, 5.288, 8.373], [0.15, 8.952, 12.542], [3.124, 0.401, 7.059], [3.268, 7.054, 7.797], [2.074, 2.288, 14.701], [4.675, 6.726, 13.914], [4.75, 3.954, 11.273], [9.973, 4.476, 6.081], [5.374, 5.375, 11.114], [6.973, 5.223, 10.698], [5.882, 6.712, 7.625], [10.146, 5.977, 13.211], [7.305, 7.743, 11.036], [7.314, 10.266, 10.403], [1.796, 0.036, 7.929], [5.55, 1.588, 6.508], [4.544, 6.226, 8.383], [1.106, 9.289, 11.285], [3.195, 3.532, 8.475], [9.291, 6.532, 9.991], [0.1, 2.986, 12.577], [9.167, 2.639, 13.23], [8.684, 5.973, 12.503], [1.057, 1.199, 8.823], [6.973, 10.341, 8.834], [4.412, 6.795, 5.498], [4.245, 4.676, 8.001], [9.366, 8.758, 5.646], [4.045, 2.17, 8.584], [5.292, 6.224, 12.518], [7.913, 9.271, 6.227], [8.308, 4.665, 6.403], [7.144, 5.593, 5.6], [2.264, 9.379, 8.974], [5.674, 6.746, 15.208], [2.872, 6.86, 6.219], [5.365, 10.351, 8.476], [4.685, 6.356, 9.978], [7.734, 9.245, 7.876], [3.842, 9.522, 11.488], [6.051, 6.814, 6.013], [1.34, 2.17, 13.243], [7.751, 3.126, 6.377], [7.545, 9.204, 11.626], [0.772, 9.882, 17.296], [3.594, 2.728, 14.454], [0.633, 9.788, 13.83], [1.903, 3.441, 7.463], [0.365, 7.346, 12.719], [0.908, 4.65, 6.94], [3.596, 5.689, 14.568], [4.674, 9.575, 12.924], [0.64, 10.018, 6.958], [0.274, 8.526, 6.466], [4.538, 0.976, 7.626], [1.499, 2.074, 10.133], [1.712, 7.989, 5.828], [9.739, 1.443, 15.624], [1.327, 3.553, 15.347], [2.162, 5.773, 21.68], [10.312, 2.128, 19.409], [10.135, 2.278, 21.474], [8.703, 7.984, 19.594], [2.163, 9.274, 21.683], [4.749, 2.296, 19.343], [4.588, 5.476, 19.36], [6.057, 4.106, 19.817], [10.242, 5.879, 19.256], [1.059, 2.224, 17.848], [3.628, 9.272, 23.081], [6.293, 0.53, 21.979], [7.408, 2.281, 21.681], [4.88, 5.779, 21.496], [6.293, 7.527, 21.979], [0.952, 0.395, 19.789], [4.923, 0.526, 23.453], [3.528, 3.826, 19.351], [7.739, 4.029, 23.497], [10.322, 9.144, 19.191], [0.31, 5.142, 17.499], [7.809, 7.188, 16.539], [7.405, 9.279, 21.684], [6.404, 9.252, 17.925], [3.628, 2.272, 23.081], [8.885, 2.278, 23.061], [10.178, 7.528, 23.428], [7.737, 0.53, 23.496], [10.134, 5.777, 21.474], [3.627, 5.773, 23.078], [4.88, 9.278, 21.497], [9.338, 9.087, 15.531], [2.421, 0.558, 17.833], [2.48, 7.522, 23.497], [10.292, 7.588, 17.674], [2.48, 4.023, 23.496], [4.924, 7.524, 23.454], [1.049, 0.523, 21.962], [5.99, 5.738, 17.809], [7.234, 4.073, 17.67], [1.048, 4.023, 21.959], [3.585, 5.925, 17.586], [2.48, 0.522, 23.502], [5.105, 1.79, 15.325], [8.885, 5.777, 23.061], [10.403, 3.477, 16.648], [0.489, 4.039, 19.9], [10.179, 4.024, 23.429], [5.607, 7.501, 19.756], [10.176, 0.527, 23.429], [4.924, 4.026, 23.455], [0.957, 7.508, 19.856], [4.881, 2.28, 21.498], [6.136, 0.496, 19.796], [8.318, 5.517, 18.746], [4.793, 9.451, 19.351], [5.522, 3.818, 16.235], [2.163, 2.271, 21.683], [7.256, 7.326, 18.45], [1.048, 7.524, 21.959], [8.884, 9.277, 23.061], [7.328, 0.567, 18.0], [7.407, 5.778, 21.682], [6.431, 2.329, 18.165], [10.018, 6.09, 14.812], [7.738, 7.527, 23.496], [6.293, 4.028, 21.98], [10.134, 9.277, 21.474], [3.569, 0.685, 19.594], [9.051, 0.324, 18.91], [8.37, 3.762, 15.895], [6.333, 9.478, 12.68], [4.176, 1.458, 17.198], [2.08, 7.496, 17.343], [9.489, 7.369, 16.071], [3.061, 4.172, 12.693], [4.16, 8.245, 13.701], [4.656, 5.451, 16.185], [6.273, 2.456, 11.704], [0.415, 4.609, 12.717], [8.136, 2.298, 14.768], [6.542, 2.451, 13.99], [0.19, 10.404, 15.539], [6.737, 8.911, 15.336], [7.079, 0.951, 15.98], [1.96, 0.92, 15.609], [8.944, 2.916, 18.208], [3.355, 9.206, 18.046], [0.203, 2.513, 11.017]]}, "structure_after_r2SCAN": {"cell_angstrom": [10.5, 10.5, 29.0], "elements": "O Si Si Si O O O Si O O O O O O O Si O O Si Si O O Si O O Si O O Si O Si O Si O Si O O O Si O O O O O Si Si O O O Si O O O O Si O O Si O O O O O Si O Si O Si Si Si O O O O Hf O O O Hf Hf O Hf O Hf Hf O O Hf O O O O Hf O O O O Hf Hf O O O Hf O O Hf O O O O Hf O Hf Hf O O Hf Hf Hf O O O O O O O O O Hf O O Hf Hf Hf Hf O O O O Hf O O O O O O Na Ti Na O Ti Na O Ti O Ti Na O O O O O", "tags": "000101011001010100111011011100010111100000010000100101010111101011000101121212111112222212121112122222221121222112121211212212111121221211222111111111111111111111", "positions_angstrom": [[7.743, 0.365, 5.832], [9.655, 6.299, 8.451], [7.18, 1.645, 6.707], [8.009, 6.274, 10.935], [1.966, 5.513, 6.034], [2.319, 3.436, 9.896], [10.245, 7.582, 7.666], [2.392, 9.847, 10.607], [2.352, 0.963, 10.892], [6.762, 8.245, 5.638], [7.498, 1.3, 8.285], [8.974, 9.096, 12.134], [8.402, 5.485, 7.8], [4.493, -0.161, 14.053], [0.429, 5.288, 8.373], [0.07, 8.717, 12.43], [3.124, 0.401, 7.059], [3.268, 7.054, 7.797], [1.79, 2.024, 14.539], [4.51, 6.441, 13.7], [4.821, 3.771, 11.024], [9.973, 4.476, 6.081], [5.401, 5.214, 10.988], [6.991, 5.105, 10.508], [5.882, 6.712, 7.625], [9.994, 5.837, 13.088], [7.185, 7.657, 10.84], [7.291, 10.229, 10.402], [1.796, 0.036, 7.929], [5.55, 1.588, 6.508], [4.544, 6.226, 8.383], [1.052, 9.212, 11.251], [3.195, 3.532, 8.475], [9.296, 6.523, 9.988], [-0.195, 2.821, 12.442], [8.802, 2.476, 12.925], [8.509, 5.935, 12.429], [1.057, 1.199, 8.823], [6.973, 10.341, 8.834], [4.412, 6.795, 5.498], [4.245, 4.676, 8.001], [9.366, 8.758, 5.646], [4.045, 2.17, 8.584], [5.414, 5.922, 12.468], [7.913, 9.271, 6.227], [8.308, 4.665, 6.403], [7.144, 5.593, 5.6], [2.264, 9.379, 8.974], [5.281, 6.584, 15.132], [2.872, 6.86, 6.219], [5.365, 10.351, 8.476], [4.678, 6.308, 9.98], [7.734, 9.245, 7.876], [3.805, 9.51, 11.37], [6.051, 6.814, 6.013], [0.926, 1.895, 13.16], [7.751, 3.126, 6.377], [7.459, 9.068, 11.543], [0.403, 9.65, 17.098], [3.318, 2.326, 14.162], [0.491, 9.398, 13.82], [1.903, 3.441, 7.463], [0.306, 7.108, 12.496], [0.908, 4.65, 6.94], [3.43, 5.335, 14.215], [4.576, 9.327, 12.804], [0.64, 10.018, 6.958], [0.274, 8.526, 6.466], [4.538, 0.976, 7.626], [1.441, 2.069, 10.123], [1.712, 7.989, 5.828], [9.482, 1.294, 15.35], [1.168, 3.324, 15.24], [1.762, 5.487, 21.45], [9.953, 1.854, 19.175], [9.736, 1.992, 21.244], [8.292, 7.751, 19.334], [1.763, 8.988, 21.453], [4.398, 2.02, 19.106], [4.228, 5.191, 19.128], [5.686, 3.844, 19.598], [9.878, 5.598, 19.036], [0.729, 1.967, 17.654], [3.229, 8.986, 22.851], [5.893, 0.243, 21.749], [7.008, 1.994, 21.451], [4.481, 5.492, 21.267], [5.893, 7.241, 21.749], [0.574, 0.112, 19.573], [4.524, 0.24, 23.223], [3.176, 3.546, 19.096], [7.339, 3.743, 23.268], [9.933, 8.876, 18.981], [0.08, 4.912, 17.326], [7.466, 6.962, 16.283], [7.006, 8.993, 21.454], [6.012, 8.984, 17.67], [3.229, 1.986, 22.851], [8.486, 1.991, 22.832], [9.778, 7.242, 23.198], [7.338, 0.244, 23.266], [9.734, 5.491, 21.244], [3.228, 5.486, 22.849], [4.48, 8.992, 21.268], [8.9, 9.016, 15.372], [2.081, 0.284, 17.626], [2.081, 7.236, 23.267], [9.918, 7.366, 17.436], [2.081, 3.736, 23.267], [4.524, 7.238, 23.224], [0.649, 0.237, 21.732], [5.632, 5.447, 17.581], [6.919, 3.8, 17.427], [0.649, 3.736, 21.729], [3.227, 5.633, 17.326], [2.08, 0.236, 23.272], [4.842, 1.535, 15.156], [8.486, 5.49, 22.831], [10.149, 3.274, 16.449], [0.111, 3.761, 19.686], [9.779, 3.738, 23.2], [5.238, 7.219, 19.521], [9.776, 0.241, 23.199], [4.524, 3.74, 23.225], [0.566, 7.23, 19.628], [4.482, 1.993, 21.268], [5.758, 0.202, 19.571], [7.969, 5.268, 18.481], [4.412, 9.164, 19.112], [5.224, 3.541, 16.017], [1.764, 1.985, 21.453], [6.87, 7.053, 18.183], [0.648, 7.238, 21.729], [8.485, 8.991, 22.831], [6.961, 0.285, 17.801], [7.008, 5.492, 21.452], [6.139, 2.07, 18.002], [9.869, 6.003, 14.682], [7.339, 7.241, 23.266], [5.893, 3.742, 21.75], [9.734, 8.991, 21.244], [3.206, 0.405, 19.377], [8.685, 0.081, 18.678], [8.091, 3.572, 15.652], [6.243, 9.265, 12.607], [3.886, 1.198, 17.024], [1.696, 7.178, 17.052], [9.128, 7.272, 15.838], [3.091, 3.76, 12.398], [3.969, 7.909, 13.31], [4.31, 5.172, 15.958], [6.699, 2.607, 11.531], [0.153, 4.411, 12.661], [7.848, 2.094, 14.565], [6.255, 2.196, 13.783], [-0.131, 10.193, 15.378], [6.361, 8.772, 15.177], [6.813, 0.766, 15.805], [1.665, 0.68, 15.467], [8.646, 2.694, 17.952], [2.974, 8.922, 17.805], [0.061, 2.488, 10.869]]}, "run_times": ["melt and quench of 2 cells with the learned potential PET-MAD, 64 runs (162 atoms): 1,758 to 5,861 s each on 4 vCPUs (AMD EPYC, Intel Xeon).", "r²SCAN relaxation, 127 runs (162 atoms): 90 to 885 s each on 16 vCPUs (AMD EPYC, Intel Xeon).", "HSE06 single point, 4 runs (162 atoms): 445 to 780 s each on 16 vCPUs (AMD EPYC, Intel Xeon)."]}